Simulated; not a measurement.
{"formula": "KTlIn2Cl8", "space_group": "I-4", "property": "orbital make-up of the electronic states", "method": {"name": "r²SCAN+rVV10, with Löwdin's projections of the states", "program": "our DFT code", "known_error": "In our tests on 61 crystals, our DFT code and VASP agreed within 0.05 eV on a centre and 1 point on a share nine times in ten, but another choice of orbitals often changes a share by 10 to 60% of itself, and typically moves a centre by 0.1 eV, or by 0.3 for an early metal's d and 0.7 for a metal's p."}, "notes": ["Our DFT code projects the states on free atoms' orbitals, made orthogonal by Löwdin's method, and our own script averages over energy, so counts and shares are approximate.", "A shell's centre is the mean energy of the middle 80% of its filled states, over all its element's atoms, and its marks are the means around their 10% and 90% points. Its count includes its share of the bonds, so a formally empty shell has one too.", "Energies are from the valence-band top, and states are counted down to −17 eV. A shell may have gaps between its marks, so its centre is a mean and needn't be a level. Weight in a distant band can pull a mark far out, and the centre too.", "The shares of the highest filled and the lowest empty state are means over any states that are degenerate with them. Those within 0.3 eV can differ, since a flatter band nearby can outweigh that state.", "The rest of the states lies in shells that aren't named, such as most elements' outer s, or in no orbital, as between the atoms. Most metals' empty p shells aren't projected on, so their neighbours' counts and shares take in part of that weight.", "These states are calculated without spin–orbit coupling, which would split In 5p and Tl 6p.", "The remaining notes are on the crystal's structure and ground state.", "Without spin–orbit coupling, the gap in r²SCAN+rVV10 of a halide of Tl or Pb is typically about 10% too narrow."], "structure": {"cell": {"a": 6.866, "c": 15.023}, "sites": [["K", "2a", 0, 0, 0], ["Tl", "2c", 0, 0.5, 0.25], ["In", "2b", 0, 0, 0.5], ["In", "2d", 0, 0.5, 0.75], ["Cl", "8g", 0.1607, 0.2584, 0.8374], ["Cl", "8g", 0.1652, 0.7584, 0.4144]], "relaxed_in": "r²SCAN+rVV10", "starting_structure": "a calculated one from the Alexandria database"}, "values": {"filled_shells": {"K 3p": {"electrons_per_atom": 6.0, "centre_eV": -11.47, "lower_mark_eV": -11.5, "upper_mark_eV": -11.4}, "Tl 6s": {"electrons_per_atom": 2.0, "centre_eV": -2.29, "lower_mark_eV": -4.2, "upper_mark_eV": -0.1}, "Tl 6p": {"electrons_per_atom": 0.7, "centre_eV": null, "lower_mark_eV": null, "upper_mark_eV": -1.3}, "In 5s": {"electrons_per_atom": 0.8, "centre_eV": -6.41, "lower_mark_eV": -14.4, "upper_mark_eV": -4.5}, "In 5p": {"electrons_per_atom": 1.3, "centre_eV": null, "lower_mark_eV": null, "upper_mark_eV": -2.2}, "Cl 3p": {"electrons_per_atom": 5.5, "centre_eV": -1.63, "lower_mark_eV": -3.5, "upper_mark_eV": -0.7}}, "shares_within_0.3_eV_of_the_valence_band_top_percent": {"Cl 3p": 62, "Tl 6s": 35, "In 5p": 1, "the rest": 2}, "shares_within_0.3_eV_of_the_conduction_band_bottom_percent": {"In 5s": 48, "Cl 3p": 30, "Tl 6p": 9, "the rest": 12}, "shares_of_the_highest_filled_state_percent": {"Cl 3p": 63, "Tl 6s": 35, "In 5p": 1, "the rest": 1}, "shares_of_the_lowest_empty_state_percent": {"In 5s": 48, "Cl 3p": 29, "Tl 6p": 11, "the rest": 11}}, "ground_state": {"method": "r²SCAN+rVV10", "program": "our DFT code", "energy_above_hull_meV_per_atom": 29, "magnetic_order": "none"}, "notes_on_the_results": {"notes": ["Part of Tl 6p lies far down, among the s bands, which pull its lower mark down to −14.6 eV, and can pull its centre too, which comes out at −4.61 eV, so neither is given as a value.", "Part of In 5p lies far down, among the s bands, which pull its lower mark down to −14.7 eV, and can pull its centre too, which comes out at −6.53 eV, so neither is given as a value.", "The highest energy at which K 3p holds most of the states is −11.41 eV, and the next band begins 2.40 eV above that."]}, "run_times": {"this_property": ["Our DFT code, r²SCAN+rVV10 single point with density of states (12 atoms, 4×4×4 k-mesh, 9×9×9 k-mesh for the density of states): 51 s on 16 vCPUs (Intel Xeon)."]}}